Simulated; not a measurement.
{"formula": "Y2TiO5", "space_group": "Pnma", "property": "point defect", "of": {"defect": "Y on Ti's site"}, "method": {"name": "HSE06 supercell at one k-point, with the atoms held where r²SCAN left them after a search in PBEsol, and corrected for its size", "program": "VASP 6.6.1, with our DFT code for the band gap and the permittivities, and pydefect 0.10.1 for the correction", "known_error": "This sort of defect wasn't checked systematically, but donors' levels deeper than 0.1 eV were 0.3 eV from measured ones on average, and anion vacancies' 0.5 eV; it binds localised holes less deeply than our study in r²SCAN, by up to 2 eV in the widest gaps."}, "notes": ["Charges from +3 to −1 were calculated, in a supercell of 96 atoms whose images lie 10.3 Å apart. There, at one mean-value k-point, away from Γ, VASP relaxed 13 defect structures with PBEsol, and then, with r²SCAN, the best at each charge that the defect held. A relaxation stops, often at its first step in the second functional, once it is predicted to gain under 4 meV more in the first or 8 meV in the second, and that gain is counted. One that runs out of steps may have up to 50 meV left. The size correction (after Kumagai and Oba) uses a static permittivity of 12.9 to 17.0 by axis.", "This Y has no valence electron left to give once the defect's charge is −1, so at +1 the further holes are on the host's atoms, some of which may have formed a new bond. Only the nearest neighbours are listed, so longer bonds may be left out.", "In such a compound of Ti, HSE06's gap may be too wide as well as too narrow, and the levels' depths err with it.", "The remaining notes are on the crystal's structure and ground state.", "In a wide-gap oxide of Ti, V, Nb, Ta, Mo or W, the gap in r²SCAN is typically 0 to 15% below the measured edge of absorption, by our tests."], "caution": "Some of these results are doubtful; see the notes after them.", "values": {"host_band_gap_eV": 5.19, "stable_charges": null, "transition_levels": [{"charges": "+2/+1", "above_valence_band_eV": null, "below_conduction_band_eV": null}, {"charges": "+1/0", "above_valence_band_eV": null, "below_conduction_band_eV": null}, {"charges": "0/-1", "above_valence_band_eV": 0.87, "below_conduction_band_eV": 4.31}]}, "structure": {"cell": {"a": 10.34, "b": 3.687, "c": 11.242}, "sites": [["Y", "4c", 0.1158, 0.25, 0.2232], ["Y", "4c", 0.1363, 0.25, 0.5563], ["Ti", "4c", 0.1735, 0.25, 0.8809], ["O", "4c", 0.0063, 0.25, 0.846], ["O", "4c", 0.2248, 0.25, 0.0429], ["O", "4c", 0.256, 0.25, 0.7299], ["O", "4c", 0.2653, 0.25, 0.3836], ["O", "4c", 0.4944, 0.25, 0.1052]], "relaxed_in": "r²SCAN", "starting_structure": "a calculated one from the Materials Project"}, "ground_state": {"method": "r²SCAN", "program": "our DFT code", "energy_above_hull_meV_per_atom": 0, "magnetic_order": "none"}, "notes_on_the_results": {"notes": ["VASP then ran HSE06 on four of the defect's structures and on the perfect cell, with the atoms held. Those are the states that were stable in r²SCAN or might become so, and the hybrid hasn't tested any other charge. The valence-band top is the perfect cell's highest level, moved by r²SCAN's step from its k-point to the true top, and the gap of 5.2 eV is HSE06's by our DFT code.", "The study in r²SCAN has these doubts. The closed shell at a charge of +1 came out unstable beside a stable open one, from whose structure it wasn't started. So a lower form or spin of it may have been missed, and its energy and levels aren't settled. By this method a hole also traps itself in the perfect crystal, by 0.65 eV, so no more than the rest of its depth binds it to the defect. The hybrid ran only on its structures, so a level beside a charge of +1 isn't settled here either.", "As the Fermi level rises through the gap, the defect's charge seems to go from +2 to +1, then 0, then −1. (+2/+1) isn't settled, and came out 0.34 eV above the valence-band top and 4.85 eV below the conduction-band bottom. (+1/0) isn't settled, and came out 0.54 eV above the valence-band top and 4.64 eV below the conduction-band bottom. (0/−1) lies 0.87 eV above the valence-band top and 4.31 eV below the conduction-band bottom.", "Counting from the valence-band top, the study from r²SCAN's energies, in the same gap, has (+2/0) unsettled at 0.45 eV; (0/−1) at 1.16 eV. That study's energy at a charge of 0 isn't plain r²SCAN's, whose self-interaction tends to spread a carrier. The trapped hole's energy is taken from its orbital, as calculated in the same structure without that carrier. Not all of that study's levels are settled.", "At a charge of −1, it has 5 O at 2.04 to 2.16 Å, where Ti had 5 O at 1.77 to 1.95 Å. At a charge of 0, with one unpaired electron and 87% of the atoms' spin on two O, it has 5 O at 2.04 to 2.20 Å, where Ti had 5 O at 1.77 to 1.95 Å. At a charge of +1, it has 5 O at 2.05 to 2.22 Å, where Ti had 5 O at 1.77 to 1.95 Å, and lies 0.8 Å off the site, and one O atom has moved 1.2 Å off its site. At a charge of +2, with one unpaired electron and 65% of the atoms' spin on two O, it has 5 O at 2.02 to 2.29 Å, where Ti had 5 O at 1.77 to 1.95 Å, and lies 1.0 Å off the site, and one O atom has moved 1.3 Å off its site.", "At a charge of +2, HSE06 leaves a force of 1.3 eV/Å, net of any in the perfect cell, on an atom, so that state might gain up to some tenths of an eV by relaxing. With self-interaction taken out, the study in r²SCAN traps a hole 1.16 eV from the valence-band top, at a charge of 0. Methods can differ by half an eV or more on such a carrier, even on one structure."]}, "run_times": {"this_property": ["Our DFT code, r²SCAN single point (32 atoms, 24 k-points): 18 s on 4 vCPUs (AMD EPYC).", "Our DFT code, HSE06 single point with band energies (32 atoms, 12 k-points, bands at 3 k-points): 1.8 min on 16 vCPUs (AMD EPYC).", "Our DFT code, r²SCAN single point with band energies (32 atoms, 48 k-points, bands at 4 k-points): 40 s on 4 vCPUs (AMD EPYC).", "Our DFT code, r²SCAN DFPT Γ-point phonons, permittivity and Born charges with their ground state (32 atoms, 24 k-points, further k-points of its own for the field's response): 83 s on 16 vCPUs (AMD EPYC).", "pydefect, finite-size charge corrections, 25 runs: 2 to 5 s each on 4 vCPUs, summing to 73 s.", "Its runs, timed or not, include those on the perfect crystal, and the semilocal search for the defect's structures."]}}